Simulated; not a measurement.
{"formula": "La3YO6", "space_group": "R-3", "property": "point defect", "of": {"defect": "Y vacancy", "site": ["Y", "3a", 0, 0, 0]}, "method": {"name": "HSE06 supercell at one k-point, with the atoms held where r²SCAN left them after a search in PBEsol, and corrected for its size", "program": "VASP 6.6.1, with our DFT code for the band gap and the permittivities, and pydefect 0.10.1 for the correction", "known_error": "This sort of defect wasn't checked systematically, but donors' levels deeper than 0.1 eV were 0.3 eV from measured ones on average, and anion vacancies' 0.5 eV."}, "notes": ["The remaining notes are on the crystal's structure and ground state.", "The gap in r²SCAN is typically 20 to 30% too narrow, by our tests."], "caution": "Some of these results are doubtful; see the notes after them.", "values": {"stable_charges": null, "transition_levels": null}, "structure": {"cell": {"a": 10.145, "c": 11.787}, "sites": [["La", "18f", 0.0384, 0.2661, 0.2089], ["Y", "3a", 0, 0, 0], ["Y", "3b", 0, 0, 0.5], ["O", "18f", 0.0274, 0.1845, 0.8776], ["O", "18f", 0.0303, 0.2121, 0.4056]], "relaxed_in": "r²SCAN", "starting_structure": "a calculated one from the Alexandria database"}, "ground_state": {"method": "r²SCAN", "program": "our DFT code", "energy_above_hull_meV_per_atom": 4, "magnetic_order": "none"}, "notes_on_the_results": {"notes": ["Charges from +3 to −3 were calculated, in a supercell of 60 atoms whose images lie 10.1 Å apart. There, at one mean-value k-point, away from Γ, VASP relaxed 48 defect structures with PBEsol, and then, with r²SCAN, the best at each charge that the defect held. A relaxation stops, often at its first step in the second functional, once it is predicted to gain under 4 meV more in the first or 8 meV in the second, and that gain is counted. One that runs out of steps may have up to 50 meV left. The size correction (after Kumagai and Oba) uses a static permittivity of 14.9 to 16.6 by axis. Of two sites it is on the one that is lowest at a charge of −3, by 0.06 eV in PBEsol. Its other charges were started only there, and on another site its levels may differ.", "VASP then ran HSE06 on eight of the defect's structures and on the perfect cell, with the atoms held. Those are the states that were stable in r²SCAN or might become so, and the hybrid hasn't tested any other charge. The valence-band top is the perfect cell's highest level, moved by r²SCAN's step from its k-point to the true top, and the gap of 5.4 eV is HSE06's by our DFT code.", "Its levels in HSE06 aren't settled, since not every run finished soundly.", "Counting from the valence-band top, the study from r²SCAN's energies, in the same gap, has (+3/+2) at 0.03 eV; (+2/+1) at 0.67 eV; (+1/0) at 0.92 eV; (0/−3) at 1.57 eV.", "These further numbers aren't settled. By HSE06's own states, at +3, +2, +1, 0, −1, −2 and −3, (+3/+2) lies 0.20 eV above the valence-band top, (+2/+1) lies 0.55 eV above the valence-band top, (+1/0) lies 1.08 eV above the valence-band top, the metastable (−2/−3) lies 1.29 eV above the valence-band top and (0/−3) lies 1.65 eV above the valence-band top.", "The remaining notes are on the crystal's structure and ground state.", "Learned potentials relaxed some other structures of this formula and put them higher, and DFT didn't calculate them, so one may still be lower."]}, "run_times": {"this_property": ["Our DFT code, r²SCAN single point (20 atoms, 32 k-points): 11 s on 4 vCPUs (Intel Xeon 6975P-C).", "Our DFT code, HSE06 single point with band energies (20 atoms, 3×3×3 k-mesh, bands at 1 k-point): 72 s on 16 vCPUs (AMD EPYC).", "Our DFT code, r²SCAN single point with band energies (20 atoms, 54 k-points, bands at 4 k-points): 6 s on 16 vCPUs (AMD EPYC).", "Our DFT code, r²SCAN DFPT Γ-point phonons, permittivity and Born charges with their ground state (20 atoms, 32 k-points, further k-points of its own for the field's response): 32 s on 16 vCPUs (AMD EPYC).", "pydefect, finite-size charge corrections, 66 runs: 1 to 3 s each on 4 vCPUs (AMD EPYC), summing to 2.3 min.", "Its runs, timed or not, include those on the perfect crystal, and the semilocal search for the defect's structures."]}}